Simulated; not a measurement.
{"material": "amorphous Hf₅₇Al₂₆Ti₁₇ oxide", "family": "amorphous high-κ oxides", "design": {"base": "Hf", "second": "Ti", "second_percent": 17, "third": "Al", "third_percent": 26, "fourth": null, "fourth_percent": 0, "nitrogen": 0}, "nominal_atomic_percent": {"Al": 9.06, "Hf": 19.86, "O": 65.16, "Ti": 5.92}, "method": "The learned potential PET-MAD-S 1.6 cooled 6 melts of about 100 atoms (starting temperature 4000 to 4300 K) at 88 to 95 K/ps, with its pressure corrected to DFT's, to 45% of their starting temperature, and then to 300 K in a few ps. r²SCAN+rVV10 then relaxed each glass's atoms and volume at 0 K. Springs kept the hot anions from pairing. So fast a quench leaves more disorder than a real glass has, and the composition may really crystallise or unmix. VASP then calculated the cells in r²SCAN+rVV10 at one k-point, without spin. A cell counts as relaxed if no force is over 0.15 eV/Å. A learned potential proposes how the ions follow a strain or a field, and directions in which it slides are pinned. That can leave one cell's modulus a fifth too high. The moduli are Voigt's averages, an upper bound. Neighbours are counted within 1.32 times the cation's usual distance to its three nearest anions, and their means are over the cations. The mean bond length averages each kind of bond's median. The formation energy is from the elements' crystals and molecules, whose runs had their own cutoff and k-meshes, with no correction. The electrons' responses are plain r²SCAN's. The spectrum is of independent electrons on a finer mesh, with the empty bands raised by HSE06's shift. Tauc's line is fitted where α is 30,000 to 200,000 per cm, and no gap is given where it ends well below the cells' lowest transitions. The index is at 633 nm, from ε∞ in a finite field, with that spectrum's dispersion.", "check_against_measurements": {"summary": "Against measurements on dense films and bulk glasses of oxides and oxynitrides, this method's mean error, and its root-mean-square error in a change, were: density 1% low and 5% (45 cases); Young's modulus 18% low and 21% (29 cases); index 1% high and 3% (34 cases); dielectric constant κ 3% low and 37% (76 cases); Tauc gap 13% low and 23% (31 cases, and 1 with no value). Over amorphous materials of all sorts, they were 1% high and 2% for 50 bond lengths, and 1% high and 13% for 53 coordination numbers. No formation energy or thermal conductivity was compared.", "properties": {"density": {"bar": "met", "least_change_taken_as_resolved": "12%"}, "Young's modulus": {"bar": "missed, with an error in a change of 21% (23% among films), against a bar of 11% and 64% for predicting no change", "least_change_taken_as_resolved": "26%"}, "refractive index": {"bar": "missed, with an error in a change of 4.1% among films, against a bar of 3.5% and 19% for predicting no change", "least_change_taken_as_resolved": "7%"}, "dielectric constant κ": {"bar": "missed, with an error in a change of 37% (45% among films), against a bar of 15% and 90% for predicting no change", "least_change_taken_as_resolved": "57%"}, "Tauc gap": {"bar": "missed, with an error in a change of 23%, against a bar of 9% and 39% for predicting no change", "least_change_taken_as_resolved": "26%"}, "mean bond length": {"bar": "missed, with an error in a change of 2.7% among films, against a bar of 2% and 22% for predicting no change", "least_change_taken_as_resolved": "4%"}, "mean coordination number": {"bar": "missed, with an error in a change of 13% (15% among films), against a bar of 10% and 69% for predicting no change", "least_change_taken_as_resolved": "17%"}}}, "density_g_per_cm3": {"mean": 7.391, "standard_error": 0.056, "cells": 6}, "youngs_modulus_gpa": {"mean": 154.549, "standard_error": 2.834, "cells": 5}, "refractive_index": {"mean": 2.079, "standard_error": 0.011, "cells": 4}, "static_dielectric_constant": {"mean": 18.789, "standard_error": 1.059, "cells": 4}, "tauc_gap_ev": {"mean": 4.378, "standard_error": 0.048, "cells": 4}, "mean_coordination": {"mean": 5.876, "standard_error": 0.04, "cells": 6}, "mean_bond_length_angstrom": {"mean": 2.024, "standard_error": 0.003, "cells": 6}, "formation_energy_ev_per_atom": {"mean": -3.532, "standard_error": 0.007, "cells": 6}, "reuss_lower_bound_on_youngs_modulus_gpa": 135.217, "neighbours": {"Al": {"O": {"number": 4.741, "median_distance_angstrom": 1.825}}, "Hf": {"O": {"number": 6.533, "median_distance_angstrom": 2.113}}, "O": {"Al": {"number": 0.651, "median_distance_angstrom": 1.825}, "Hf": {"number": 1.995, "median_distance_angstrom": 2.113}, "Ti": {"number": 0.494, "median_distance_angstrom": 1.925}}, "Ti": {"O": {"number": 5.389, "median_distance_angstrom": 1.925}}}, "spectrum": {"note": "Near and below the gap it includes the defect states that so fast a quench leaves.", "photon_energy_ev": [3.4, 3.9, 4.4, 4.9, 5.4, 5.9, 6.4, 6.9, 7.4], "epsilon_2": [0.0, 0.0, 0.03, 0.205, 0.861, 1.453, 1.929, 2.52, 3.481]}, "notes_on_the_results": {"remarks": ["Cell 1 gave no elastic constants. They came out unstable, which this method's noise can cause.", "HSE06's highest filled and lowest empty levels at Γ, which may be a defect's, lie 4.84, 4.07, 4.46, 4.40 eV apart in the cells. It puts the six levels on each side of the gap 1.28 eV further apart, on average, than r²SCAN does.", "Tauc's line is fitted to the cells' mean r²SCAN spectrum of independent electrons, raised by that much, where α is 30,000 to 200,000 cm⁻¹. α first reaches 10,000 cm⁻¹ at 4.70 eV and 100,000 cm⁻¹ at 5.45 eV.", "The cells' own indices are 2.046, 2.097, 2.086, 2.087, and those cells' mean density is 7.416 g/cm³."]}, "run_times": ["melt and quench on the learned potential PET-MAD-S 1.6 (with VASP's single points, to correct its pressure), 6 runs (98 to 103 atoms): 5,550 to 8,080 s each on 4 vCPUs (AMD EPYC).", "r²SCAN+rVV10 relaxation in VASP, 6 runs (98 to 103 atoms): 341 to 2,100 s each on 16 vCPUs (AMD EPYC, Intel Xeon).", "r²SCAN response to a field in VASP, 4 runs (98 to 103 atoms): 1,607 to 1,935 s each on 16 vCPUs (AMD EPYC).", "r²SCAN+rVV10 force constants in VASP, 4 runs (98 to 103 atoms): 748 to 1,114 s each on 16 vCPUs (AMD EPYC, Intel Xeon).", "r²SCAN+rVV10 elastic constants in VASP, with no result: 1,055 s on 16 vCPUs (Intel Xeon).", "HSE06 levels in VASP, 4 runs (98 to 103 atoms): 191 to 305 s each on 16 vCPUs (AMD EPYC, Intel Xeon).", "r²SCAN optical spectrum in VASP, 4 runs (98 to 103 atoms): 496 to 834 s each on 16 vCPUs (AMD EPYC, Intel Xeon).", "r²SCAN+rVV10 elastic constants in VASP, 5 runs (98 to 103 atoms): 1,037 to 1,550 s each on 16 vCPUs (AMD EPYC, Intel Xeon)."]}